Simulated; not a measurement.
{"formula": "Cs2OsCl4F2", "space_group": "I4/mmm", "property": "orbital make-up of the electronic states", "method": {"name": "r²SCAN+rVV10, with Löwdin's projections of the states", "program": "our DFT code", "known_error": "In our tests on 61 crystals, our DFT code and VASP agreed within 0.05 eV on a centre and 1 point on a share nine times in ten, but another choice of orbitals often changes a share by 10 to 60% of itself, and typically moves a centre by 0.1 eV, or by 0.3 for an early metal's d and 0.7 for a metal's p."}, "notes": ["Our DFT code projects the states on free atoms' orbitals, made orthogonal by Löwdin's method, and our own script averages over energy, so counts and shares are approximate.", "A shell's centre is the mean energy of the middle 80% of its filled states, over all its element's atoms, and its marks are the means around their 10% and 90% points. Its count includes its share of the bonds, so a formally empty shell has one too.", "What a shell has below the lowest energy that is counted, as in the 2s bands of N, O and F, is left out, so its count can be short.", "Energies are from the valence-band top, and states are counted down to −12 eV, or −17 for Cs 5p. A shell may have gaps between its marks, so its centre is a mean and needn't be a level. Weight in a distant band can pull a mark far out, and the centre too.", "The shares of the highest filled and the lowest empty state are means over any states that are degenerate with them. Those within 0.3 eV can differ, since a flatter band nearby can outweigh that state.", "The rest of the states lies in shells that aren't named, such as most elements' outer s, or in no orbital, as between the atoms. Most metals' empty p shells aren't projected on, so their neighbours' counts and shares take in part of that weight.", "The empty d shell of Cs isn't projected on, so the other atoms' shares take in part of that weight.", "These states are calculated without spin–orbit coupling, which would split Cs 5p and Os 5d.", "The remaining notes are on the crystal's structure and ground state.", "Without a U, the gap in r²SCAN+rVV10 of a compound with moments on an open d shell can be several times too narrow.", "With spin–orbit coupling a gap in r²SCAN+rVV10 is usually too narrow, so it needn't be nearer the real one than the gap without.", "The magnetic orders were compared without spin–orbit coupling, which is strong on Os, and can change which is lowest.", "r²SCAN+rVV10 can choose the wrong magnetic order, or give one to a crystal that really has none."], "caution": "The crystal's structure or ground state is in some doubt; see the notes after the results.", "structure": {"cell": {"a": 6.994, "c": 10.011}, "sites": [["Cs", "4d", 0, 0.5, 0.25], ["Os", "2a", 0, 0, 0], ["Cl", "8h", 0.238, 0.238, 0], ["F", "4e", 0, 0, 0.1912]], "relaxed_in": "r²SCAN+rVV10", "starting_structure": "a calculated one, made by putting other elements into a structure from the Materials Project or the Crystallography Open Database and relaxing it with the learned potential PET-OMat"}, "values": {"filled_shells": {"Cs 5p": {"electrons_per_atom": 6.0, "centre_eV": -7.67, "lower_mark_eV": -7.8, "upper_mark_eV": -7.0}, "Os 5d": {"electrons_per_atom": 5.8, "centre_eV": -3.66, "lower_mark_eV": -6.9, "upper_mark_eV": -0.4}, "Cl 3p": {"electrons_per_atom": 5.5, "centre_eV": -3.31, "lower_mark_eV": -5.5, "upper_mark_eV": -2.0}, "F 2p": {"electrons_per_atom": 5.5, "centre_eV": -5.44, "lower_mark_eV": -7.4, "upper_mark_eV": -3.2}}, "shares_within_0.3_eV_of_the_valence_band_top_percent": {"Os 5d": 63, "Cl 3p": 34, "the rest": 2}, "shares_within_0.3_eV_of_the_conduction_band_bottom_percent": {"Os 5d": 74, "F 2p": 13, "Cl 3p": 10, "the rest": 2}, "shares_of_the_highest_filled_state_percent": {"Os 5d": 62, "Cl 3p": 37, "the rest": 1}, "shares_of_the_lowest_empty_state_percent": {"Os 5d": 74, "F 2p": 13, "Cl 3p": 9, "the rest": 3}}, "ground_state": {"method": "r²SCAN+rVV10", "program": "our DFT code", "energy_above_hull_meV_per_atom": 5, "magnetic_order": "antiferromagnetic"}, "notes_on_the_results": {"notes": ["The highest energy at which Cs 5p holds most of the states is −7.46 eV, with no empty range between that and the next filled states.", "The remaining notes are on the crystal's structure and ground state.", "By the formula's charges, its Os has four 5d electrons, and in an octahedron spin–orbit coupling usually leaves such an ion with no moment (J = 0). So the real crystal may well have no moments on Os, and no order of them. In our tests K₂OsBr₆ and Ba₂YIrO₆ kept their moments even with the coupling, though both are really non-magnetic (Warzanowski et al., doi:10.1103/PhysRevB.108.125120, 2023; and Hammerath et al., arXiv:1707.06027, 2017)."]}, "run_times": {"this_property": ["Our DFT code, r²SCAN+rVV10 single point with density of states (18 atoms, 75 k-points, 384-point k-mesh for the density of states, spin-polarised): 72 s on 16 vCPUs (Intel Xeon)."]}}